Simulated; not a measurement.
{"formula": "NaNb2O4(AsO4)", "space_group": "P2_1/c", "property": "orbital make-up of the electronic states", "method": {"name": "r²SCAN, with Löwdin's projections of the states", "program": "our DFT code", "known_error": "In our tests on 61 crystals, our DFT code and VASP agreed within 0.05 eV on a centre and 1 point on a share nine times in ten, but another choice of orbitals often changes a share by 10 to 60% of itself, and typically moves a centre by 0.1 eV, or by 0.3 for an early metal's d and 0.7 for a metal's p."}, "notes": ["Our DFT code projects the states on free atoms' orbitals, made orthogonal by Löwdin's method, and our own script averages over energy, so counts and shares are approximate.", "A shell's centre is the mean energy of the middle 80% of its filled states, over all its element's atoms, and its marks are the means around their 10% and 90% points. Its count includes its share of the bonds, so a formally empty shell has one too.", "What a shell has below the lowest energy that is counted, as in the 2s bands of N, O and F, is left out, so its count can be short.", "Energies are from the valence-band top, and states are counted down to −12 eV, or −17 for As 4s. A shell may have gaps between its marks, so its centre is a mean and needn't be a level. Weight in a distant band can pull a mark far out, and the centre too.", "The shares of the highest filled and the lowest empty state are means over any states that are degenerate with them. Those within 0.3 eV can differ, since a flatter band nearby can outweigh that state.", "The rest of the states lies in shells that aren't named, such as most elements' outer s, or in no orbital, as between the atoms. Most metals' empty p shells aren't projected on, so their neighbours' counts and shares take in part of that weight.", "The remaining notes are on the crystal's structure and ground state.", "In a wide-gap oxide of Ti, V, Nb, Ta, Mo or W, the gap in r²SCAN is typically 0 to 15% below the measured edge of absorption, by our tests."], "structure": {"cell": {"a": 4.904, "b": 8.568, "c": 15.104, "beta": 100.26}, "sites": [["Na", "4e", 0.0379, 0.0213, 0.1185], ["Nb", "4e", 0.0434, 0.0725, 0.6397], ["Nb", "4e", 0.4457, 0.2085, 0.4812], ["As", "4e", 0.3913, 0.7382, 0.2338], ["O", "4e", 0.1538, 0.1088, 0.3904], ["O", "4e", 0.1762, 0.6218, 0.7578], ["O", "4e", 0.199, 0.716, 0.9326], ["O", "4e", 0.2728, 0.5565, 0.2462], ["O", "4e", 0.2716, 0.123, 0.0033], ["O", "4e", 0.2939, 0.2434, 0.2014], ["O", "4e", 0.3116, 0.0478, 0.562], ["O", "4e", 0.395, 0.7172, 0.6243]], "relaxed_in": "r²SCAN", "starting_structure": "a calculated one from the Materials Project"}, "values": {"filled_shells": {"Nb 4d": {"electrons_per_atom": 2.5, "centre_eV": -3.42, "lower_mark_eV": -5.3, "upper_mark_eV": -1.6}, "As 4s": {"electrons_per_atom": 0.5, "centre_eV": -8.57, "lower_mark_eV": -8.7, "upper_mark_eV": -7.5}, "As 4p": {"electrons_per_atom": 1.1, "centre_eV": -4.87, "lower_mark_eV": -5.7, "upper_mark_eV": -2.4}, "O 2p": {"electrons_per_atom": 4.9, "centre_eV": -2.23, "lower_mark_eV": -5.0, "upper_mark_eV": -0.6}}, "shares_within_0.3_eV_of_the_valence_band_top_percent": {"O 2p": 98, "Nb 4d": 1, "the rest": 1}, "shares_within_0.3_eV_of_the_conduction_band_bottom_percent": {"Nb 4d": 82, "O 2p": 12, "As 4s": 1, "As 4p": 1, "the rest": 4}, "shares_of_the_highest_filled_state_percent": {"O 2p": 98, "Nb 4d": 1, "the rest": 1}, "shares_of_the_lowest_empty_state_percent": {"Nb 4d": 82, "O 2p": 10, "As 4s": 3, "As 4p": 1, "the rest": 4}}, "ground_state": {"method": "r²SCAN", "program": "our DFT code", "energy_above_hull_meV_per_atom": 0, "magnetic_order": "none"}, "run_times": {"this_property": ["Our DFT code, r²SCAN single point with density of states (48 atoms, 45 k-points, 336-point k-mesh for the density of states): 95 s on 16 vCPUs (AMD EPYC)."]}}